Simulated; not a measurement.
{"formula": "C4H8BNaO4", "space_group": "C2/c", "property": "spin–orbit splittings at the band edges", "method": {"name": "r²SCAN with spin–orbit coupling", "program": "dft", "known_error": "In our tests on 11 semiconductors with no atom heavier than tellurium, r²SCAN's split-off energies were typically 5% under the measured ones (in Carrier and Wei, arXiv:cond-mat/0403409), while its gaps are usually too narrow, and its spin splittings have had only one test against measurement (Sakano et al., arXiv:1205.3005)."}, "notes": ["The bands, and so the gap, were made self-consistent with spin–orbit coupling, with no atom moved.", "The crystal has an inversion, which with time reversal keeps every level twofold, so no band's spins are split.", "The remaining notes are on the crystal's structure and ground state.", "The gap in r²SCAN+rVV10 is typically 20 to 30% too narrow, by our tests."], "structure": {"cell": {"a": 7.892, "b": 14.244, "c": 5.694, "beta": 104.48}, "sites": [["Na", "4e", 0, 0.0821, 0.25], ["H", "8f", 0.1009, 0.4041, 0.9444], ["H", "8f", 0.1439, 0.3209, 0.4002], ["H", "8f", 0.1512, 0.4722, 0.215], ["H", "8f", 0.1975, 0.2621, 0.1554], ["B", "4e", 0, 0.8806, 0.25], ["C", "8f", 0.1964, 0.4145, 0.1186], ["C", "8f", 0.2254, 0.3247, 0.2712], ["O", "8f", 0.0954, 0.1719, 0.603], ["O", "8f", 0.1366, 0.0633, 0.9192]], "relaxed_in": "r²SCAN+rVV10", "starting_structure": "a measured one from the Crystallography Open Database"}, "values": {"r²SCAN_gap_without_the_coupling_eV": 5.02, "r²SCAN_gap_with_the_coupling_eV": 5.02, "valence_top_at": "Γ", "conduction_bottom_at": "Γ", "valence_spin_splitting_meV": 0, "valence_spin_splitting_coefficient_α_eV_Å": 0, "conduction_spin_splitting_meV": 0, "conduction_spin_splitting_coefficient_α_eV_Å": 0}, "ground_state": {"method": "r²SCAN+rVV10", "program": "dft", "energy_above_hull_meV_per_atom": 188, "magnetic_order": "none"}, "notes_on_the_results": {"notes": ["Without the coupling, neither edge is a threefold level that lies clear of the other bands, so no split-off energy is given."]}, "run_times": {"this_property": ["r²SCAN single point (36 atoms, 36 k-points): 12 s on 4 vCPUs (AMD EPYC).", "r²SCAN single point (36 atoms, 135 k-points): 8 s on 16 vCPUs (AMD EPYC).", "r²SCAN single point with band energies (36 atoms, 36 k-points, bands at 72 k-points): 9 s on 16 vCPUs (AMD EPYC).", "r²SCAN single point with band energies (36 atoms, 36 k-points, bands at 5 k-points): 13 s on 4 vCPUs (AMD EPYC).", "r²SCAN+SOC single point with band energies (36 atoms, 36 k-points, with a search for the band edges over many further k-points): 13 s on 16 vCPUs (AMD EPYC).", "Together these used 9.7 vCPU-minutes."]}}